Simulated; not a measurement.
{"formula": "Ca3Ag2Zn4", "space_group": "C2/m", "property": "orbital make-up of the electronic states", "method": {"name": "r²SCAN, with Löwdin's projections of the states", "program": "our DFT code", "known_error": "In our tests on 61 crystals, our DFT code and VASP agreed within 0.05 eV on a centre and 1 point on a share nine times in ten, but another choice of orbitals often changes a share by 10 to 60% of itself, and typically moves a centre by 0.1 eV, or by 0.3 for an early metal's d and 0.7 for a metal's p."}, "notes": ["Our DFT code projects the states on free atoms' orbitals, made orthogonal by Löwdin's method, and our own script averages over energy, so counts and shares are approximate.", "A shell's centre is the mean energy of the middle 80% of its filled states, over all its element's atoms, and its marks are the means around their 10% and 90% points. Its count includes its share of the bonds, so a formally empty shell has one too.", "In our tests against measurement (in arXiv:1505.05245 and arXiv:2007.11150), r²SCAN put the d states of Zn and Cd 1.6 to 3.2 eV too high.", "Energies are from the Fermi level, and states are counted down to −12 eV, or −17 for Zn 3d. A shell may have gaps between its marks, so its centre is a mean and needn't be a level. Weight in a distant band can pull a mark far out, and the centre too.", "Densities of states are of both spins, and are converged to about 5%, except beside narrow peaks and in dips. Those at the Fermi level are averaged over about 0.1 eV, so beside a steep edge they take in its tail.", "The empty d shell of Ca is projected on for the shares, and not for the counts.", "The d shell of Ca is wide enough to take in part of the neighbours' states, so its weight at the Fermi level can be too high."], "caution": "Some of these results are doubtful; see the notes after them.", "values": {"filled_shells": {"Ag 4d": {"electrons_per_atom": 9.9, "centre_eV": -5.14, "lower_mark_eV": -6.1, "upper_mark_eV": -4.7}, "Zn 3d": {"electrons_per_atom": 10.0, "centre_eV": -7.46, "lower_mark_eV": -7.9, "upper_mark_eV": -7.1}}, "states_at_the_fermi_level_per_eV_per_atom": 0.52, "mean_states_per_eV_per_atom_in_ranges_from_the_fermi_level": {"−1.5 to 0 eV": 0.41, "−0.3 to 0 eV": 0.52, "0 to 0.3 eV": 0.48, "0 to 1.5 eV": 0.53}, "shares_at_the_fermi_level_percent": {"Ca 3d": 39, "Ag 4d": 2, "the rest": 59}, "states_at_the_fermi_level_per_eV_per_atom_of_its_element": {"Ca 3d": 0.6, "Ag 4d": 0.035, "Zn 3d": 0.006}}, "structure": {"cell": {"a": 10.622, "b": 4.506, "c": 8.689, "beta": 105.91}, "sites": [["Ca", "2a", 0, 0, 0], ["Ca", "4i", 0.3832, 0, 0.6256], ["Ag", "4i", 0.2973, 0, 0.24], ["Zn", "4i", 0.0894, 0, 0.6324], ["Zn", "4i", 0.2706, 0, 0.9255]], "relaxed_in": "r²SCAN", "starting_structure": "a calculated one from the Alexandria database"}, "ground_state": {"method": "r²SCAN", "program": "our DFT code", "energy_above_hull_meV_per_atom": 46, "magnetic_order": "none"}, "notes_on_the_results": {"notes": ["Within 1.5 eV of the Fermi level the density of states, per eV and atom and averaged over about 0.1 eV, is highest (0.57) at +0.70 eV. Within 1.5 eV of the Fermi level it is lowest (0.29) at −1.25 eV.", "The rest of the states lies in shells that aren't named, such as most elements' outer s, or in no orbital, as between the atoms. At the Fermi level it is so large that the named shells are a poor description. Most metals' empty p shells aren't projected on, so their neighbours' counts and shares take in part of that weight."]}, "run_times": {"this_property": ["Our DFT code, r²SCAN single point with density of states, 2 runs (9 atoms, 405 k-points, 2,048-point k-mesh for the density of states): 51 to 58 s each on 16 vCPUs (Intel Xeon).", "Of these, the runs added for the analysis of the shells (methods run: r²SCAN) used 15 vCPU-minutes.", "Of these, the runs added for the analysis of the Fermi level (methods run: r²SCAN) used 14 vCPU-minutes.", "A calculation may also rest on runs that weren't added for it."]}}